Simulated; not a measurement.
{"material": "amorphous SiO₂/largely crystalline HfO₂ with an oxide layer of 75% Ra and 25% Y", "family": "dipole layers between amorphous silica and largely crystalline hafnia", "design": {"dopant": "Ra", "codopant": "Y", "share": 25}, "added_cations_1e14_per_cm2": {"Ra": 5.44, "Y": 1.81}, "method": "Learned potentials made this structure. NEP89 quenched the two films, and PET-MAD relaxed them, and then, with every mass set to 25 u, melted the middle of the stack at 5000 K, held it at 3200 K for 4.5 ps, cooled it to 1400 K in 9 ps and then to 100 K, and relaxed it. r²SCAN at 500 eV (PAW, Γ point, dipole correction) then relaxed it for up to 12 steps, towards 0.12 eV/Å. Atoms tagged 0 stayed where the potentials put them, and those tagged 2 moved as one body. The undoped stacks' and crystalline oxides' values were calculated beforehand in the DFT code, with the same PAW files. A threshold shift is the vacuum step of a blank, which is the same stack with a layer of HfO₂, less this stack's.", "check_against_measurements": "This method missed its check: for six elements, differences between mean shifts were 0.32 V off, where 0.25 was allowed and predicting no change gives 0.44. That supports a large change's direction, and not its size. The other quantities are unchecked. No measured shift was compared for Ra. Measured with Y alone, in other stacks: −0.14 V for 0.1 nm of its oxide, and −0.22 V for 0.7 nm (Zheng et al., IEEE Transactions on Electron Devices, 2022).", "limits": "There is no silicon channel, gate metal or fixed charge, and the layer was put at the interface by hand. The potentials have no explicit long-range electrostatics. PET-MAD's energies favour large dipoles more than r²SCAN's do, so it probably exaggerates differences between layers. The slab's free faces can set its gap. The melt's height is fixed by an assumed volume for each oxide, which the added thickness mostly repeats.", "note": "This is one small glass. Its step scatters from glass to glass by 0.6 to 1.2 V, depending on the layer, so only the mean of many is a prediction. A state's shares are as the DFT code divides it among the atoms, and another division would give other shares.", "zero_of_the_shifts": "The blank only adds HfO₂ to HfO₂, which should shift nothing, yet its vacuum step lies 0.26 ± 0.05 V from that of the stack with no layer, for an unknown cause. So the zero of these shifts is unsure by about that much, and those from the blank were mostly more negative than the measured ones.", "threshold_shift_of_all_cells_V": {"mean": -0.952, "standard_error": 0.089, "cells": 128, "mean_from_the_stack_with_no_layer": -0.687}, "r2SCAN": {"vacuum_step_hafnia_less_silica_eV": -0.81, "slab_gap_eV": 4.025, "highest_filled_state_shares": {"Si": 0.0, "O": 0.95, "Hf": 0.05, "Ra": 0.0, "Y": 0.0}, "lowest_empty_state_shares": {"Si": 0.01, "O": 0.51, "Hf": 0.38, "Ra": 0.08, "Y": 0.03}, "threshold_shift_V": -1.122, "largest_force_left_eV_per_angstrom": 0.409, "dopants": {"Ra": {"effective_coordination_number": 6.27, "oxygen_bond_angstrom": 2.846, "share_of_its_oxygens_on_Si": 0.39, "share_of_its_oxygens_on_Hf": 0.76}, "Y": {"effective_coordination_number": 4.68, "oxygen_bond_angstrom": 2.243, "share_of_its_oxygens_on_Si": 0.7, "share_of_its_oxygens_on_Hf": 0.4}}, "Si_O_Si_bridges": 41, "oxygens_on_one_Si": 14, "O_O_bonds": 0}, "structure_from_the_learned_potentials": {"cell_angstrom": [10.5, 10.5, 30.0], "elements": "Si O O O O Si Si O O O Si O Si O O Si Si O Si Si O O O O O O O Si O O Si O O O O O O O Si O Si Si O O Si O Si O O O O Si O O O O Si O O O Si O O Si O O Si O O Si Si Si O Hf Hf O O O O O O O O Hf O Hf O O O O O Hf O Hf O Hf O O O O O Hf Hf O O Hf Hf O O O O O Hf Hf O O O O Hf Hf O O O O Hf Hf O O O O Hf Hf O O Hf Hf O Hf Hf O O O Hf O Ra Ra Y O Ra Y O O O Ra Ra O Ra O O O O", "tags": "00000101101101110010101010110010110000110110010101101101111000011010010022122212111111222121212112212111221211122211112212211211122222211221221111111111111111111", "positions_angstrom": [[2.89, 8.423, 5.863], [7.888, 6.806, 6.212], [8.286, 2.009, 7.19], [9.665, 8.575, 5.715], [4.387, 8.602, 5.288], [9.7, 0.372, 14.938], [6.776, 9.222, 8.745], [4.366, 3.893, 9.523], [0.982, 4.43, 14.332], [8.072, 8.752, 7.881], [0.952, 9.658, 12.87], [10.475, 6.389, 10.319], [1.938, 3.24, 6.93], [7.16, 0.014, 9.62], [8.081, 4.683, 13.374], [9.458, 5.207, 9.838], [1.843, 8.073, 8.404], [3.144, 2.26, 6.451], [8.103, 5.896, 12.303], [1.388, 6.0, 6.405], [5.838, 2.041, 10.66], [4.971, 0.527, 5.698], [0.097, 8.812, 11.726], [1.742, 9.541, 5.506], [10.038, 3.7, 9.848], [8.966, 5.626, 8.4], [8.192, 5.25, 10.837], [2.592, 4.946, 14.508], [0.643, 9.047, 7.863], [0.4, 2.81, 6.626], [9.87, 2.114, 10.158], [2.182, 4.626, 6.167], [4.334, 6.488, 11.109], [8.39, 1.885, 10.741], [7.006, 9.18, 5.453], [5.868, 2.868, 6.142], [1.496, 6.551, 7.937], [10.315, 5.756, 6.108], [3.001, 5.771, 11.694], [6.117, 8.233, 10.029], [8.16, 8.385, 6.287], [7.061, 0.975, 10.937], [8.473, 9.843, 14.928], [10.125, 0.452, 6.236], [8.85, 5.644, 6.776], [2.942, 1.94, 10.401], [0.329, 9.528, 6.325], [2.116, 8.484, 9.892], [4.987, 1.571, 8.202], [2.254, 10.268, 12.167], [1.783, 6.76, 12.148], [9.874, 1.693, 7.207], [0.402, 1.488, 11.164], [4.87, 8.428, 12.72], [2.157, 7.042, 5.428], [6.829, 6.9, 12.269], [5.53, 7.583, 11.454], [2.315, 4.604, 10.821], [9.544, 6.651, 12.698], [5.635, 9.435, 7.618], [4.702, 1.822, 6.609], [6.578, 3.609, 8.504], [3.113, 8.473, 7.48], [0.266, 7.18, 11.692], [0.107, 0.322, 13.608], [1.97, 3.516, 8.515], [2.852, 3.438, 9.839], [10.328, 1.296, 8.692], [8.047, 4.34, 6.312], [5.452, 2.745, 9.255], [7.188, 3.207, 7.034], [5.518, 9.542, 6.005], [3.554, 2.18, 22.884], [0.054, 0.71, 24.278], [7.613, 7.522, 19.509], [7.05, 2.18, 22.889], [5.299, 4.667, 24.654], [5.305, 7.108, 24.705], [1.8, 8.82, 21.016], [5.306, 9.917, 24.65], [3.988, 10.227, 14.575], [0.383, 5.66, 17.909], [5.996, 0.354, 16.168], [3.693, 9.775, 20.466], [3.403, 4.99, 13.074], [10.272, 2.302, 20.44], [0.051, 4.708, 22.697], [0.048, 7.431, 22.892], [0.059, 9.959, 22.693], [7.209, 9.492, 18.997], [1.806, 9.914, 24.648], [10.431, 9.64, 20.422], [3.551, 4.708, 22.699], [3.351, 8.304, 14.395], [0.052, 2.182, 22.891], [7.028, 4.534, 20.519], [0.35, 8.656, 18.707], [3.552, 7.429, 22.895], [8.8, 4.667, 24.653], [2.708, 0.907, 20.071], [7.056, 7.427, 22.886], [6.885, 10.429, 20.71], [9.005, 5.014, 18.108], [2.419, 8.851, 16.326], [1.806, 1.856, 24.701], [3.555, 0.71, 24.276], [4.316, 9.959, 16.706], [8.798, 7.112, 24.712], [5.478, 8.886, 21.064], [3.482, 3.791, 18.824], [5.236, 0.927, 20.289], [3.558, 9.954, 22.694], [7.052, 5.961, 24.281], [8.8, 3.297, 23.179], [5.376, 3.477, 21.063], [4.997, 8.186, 15.687], [8.034, 6.839, 17.699], [8.822, 8.504, 20.97], [7.051, 0.712, 24.28], [8.802, 8.547, 23.177], [1.645, 3.175, 20.989], [1.8, 4.664, 24.653], [8.806, 9.92, 24.645], [8.892, 0.692, 20.683], [9.529, 3.858, 14.433], [1.801, 8.545, 23.177], [9.926, 3.236, 18.766], [2.918, 0.864, 17.105], [7.227, 3.937, 18.603], [5.3, 1.86, 24.707], [5.301, 3.3, 23.179], [5.305, 8.545, 23.178], [1.796, 7.106, 24.707], [7.053, 9.957, 22.696], [0.047, 5.96, 24.283], [3.638, 2.629, 20.356], [0.383, 0.721, 19.164], [1.803, 3.298, 23.177], [3.549, 5.959, 24.284], [8.746, 5.83, 20.027], [8.8, 1.86, 24.706], [7.053, 4.705, 22.698], [1.488, 10.054, 17.663], [3.728, 9.189, 18.571], [10.344, 7.46, 16.019], [1.628, 3.123, 17.17], [6.342, 9.706, 14.233], [6.128, 6.27, 19.857], [1.15, 6.053, 20.335], [1.7, 0.152, 10.088], [1.357, 8.581, 13.985], [6.779, 0.33, 12.374], [0.056, 0.084, 16.317], [3.578, 1.866, 13.12], [7.881, 1.346, 17.593], [8.682, 3.342, 21.103], [4.884, 5.819, 17.381], [9.012, 4.588, 16.083], [3.364, 3.864, 15.387], [2.688, 6.433, 15.121], [9.26, 1.967, 15.011]]}, "structure_after_r2SCAN": {"cell_angstrom": [10.5, 10.5, 30.0], "elements": "Si O O O O Si Si O O O Si O Si O O Si Si O Si Si O O O O O O O Si O O Si O O O O O O O Si O Si Si O O Si O Si O O O O Si O O O O Si O O O Si O O Si O O Si O O Si Si Si O Hf Hf O O O O O O O O Hf O Hf O O O O O Hf O Hf O Hf O O O O O Hf Hf O O Hf Hf O O O O O Hf Hf O O O O Hf Hf O O O O Hf Hf O O O O Hf Hf O O Hf Hf O Hf Hf O O O Hf O Ra Ra Y O Ra Y O O O Ra Ra O Ra O O O O", "tags": "00000101101101110010101010110010110000110110010101101101111000011010010022122212111111222121212112212111221211122211112212211211122222211221221111111111111111111", "positions_angstrom": [[2.89, 8.423, 5.863], [7.888, 6.806, 6.212], [8.286, 2.009, 7.19], [9.665, 8.575, 5.715], [4.387, 8.602, 5.288], [10.202, 0.501, 15.021], [6.776, 9.222, 8.745], [4.39, 3.95, 9.47], [1.249, 4.799, 14.384], [8.072, 8.752, 7.881], [1.484, 9.753, 12.918], [10.487, 6.571, 10.273], [1.938, 3.24, 6.93], [7.152, 0.047, 9.586], [8.42, 4.787, 13.524], [9.573, 5.274, 9.834], [1.843, 8.073, 8.404], [3.144, 2.26, 6.451], [8.308, 5.911, 12.359], [1.388, 6.0, 6.405], [5.843, 2.061, 10.639], [4.971, 0.527, 5.698], [0.397, 8.957, 11.929], [1.742, 9.541, 5.506], [10.19, 3.765, 9.824], [8.966, 5.626, 8.4], [8.397, 5.185, 10.928], [2.92, 4.963, 14.376], [0.643, 9.047, 7.863], [0.4, 2.81, 6.626], [9.919, 2.176, 10.125], [2.182, 4.626, 6.167], [4.406, 6.66, 11.124], [8.385, 2.031, 10.562], [7.006, 9.18, 5.453], [5.868, 2.868, 6.142], [1.496, 6.551, 7.937], [10.315, 5.756, 6.108], [3.063, 5.898, 11.617], [6.246, 8.237, 10.045], [8.16, 8.385, 6.287], [7.135, 1.052, 10.873], [8.985, 9.98, 14.847], [10.125, 0.452, 6.236], [8.85, 5.644, 6.776], [2.916, 2.148, 10.504], [0.329, 9.528, 6.325], [2.09, 8.514, 9.889], [4.987, 1.571, 8.202], [2.617, 10.42, 12.029], [1.824, 6.792, 12.156], [9.874, 1.693, 7.207], [0.353, 1.457, 11.163], [5.22, 8.469, 12.808], [2.157, 7.042, 5.428], [6.949, 6.778, 12.245], [5.706, 7.597, 11.499], [2.348, 4.909, 10.578], [9.642, 6.847, 12.656], [5.635, 9.435, 7.618], [4.702, 1.822, 6.609], [6.578, 3.609, 8.504], [3.113, 8.473, 7.48], [0.382, 7.335, 11.662], [0.756, 0.399, 13.803], [1.97, 3.516, 8.515], [2.859, 3.588, 9.831], [10.328, 1.296, 8.692], [8.047, 4.34, 6.312], [5.438, 2.765, 9.244], [7.188, 3.207, 7.034], [5.518, 9.542, 6.005], [4.548, 2.913, 23.046], [1.047, 1.442, 24.44], [9.067, 8.136, 19.414], [8.043, 2.912, 23.051], [6.292, 5.4, 24.816], [6.298, 7.841, 24.867], [2.818, 9.548, 21.157], [6.299, 10.649, 24.813], [4.527, 10.341, 14.641], [1.327, 5.941, 17.802], [6.548, 0.666, 16.213], [4.657, 10.501, 20.532], [3.491, 4.92, 12.841], [11.202, 2.869, 20.55], [1.044, 5.44, 22.859], [1.042, 8.164, 23.054], [1.053, 10.691, 22.855], [8.316, 10.006, 19.044], [2.8, 10.646, 24.81], [11.401, 10.229, 20.646], [4.545, 5.441, 22.861], [3.998, 8.362, 14.584], [1.045, 2.915, 23.053], [8.115, 5.282, 20.697], [0.862, 8.993, 19.035], [4.546, 8.161, 23.057], [9.793, 5.4, 24.815], [3.944, 1.749, 20.046], [8.05, 8.159, 23.048], [7.912, 10.892, 20.798], [10.0, 5.364, 18.169], [2.994, 8.927, 16.505], [2.8, 2.588, 24.863], [4.548, 1.442, 24.438], [4.879, 10.258, 16.745], [9.792, 7.844, 24.874], [6.363, 9.592, 21.23], [4.555, 4.644, 19.053], [6.492, 1.583, 20.242], [4.552, 10.686, 22.856], [8.046, 6.694, 24.443], [9.794, 4.03, 23.342], [6.425, 4.237, 21.247], [5.675, 8.432, 15.831], [9.093, 7.21, 17.625], [9.71, 9.187, 21.205], [8.045, 1.444, 24.442], [9.795, 9.28, 23.339], [2.61, 3.856, 21.114], [2.793, 5.396, 24.815], [9.8, 10.653, 24.807], [9.914, 1.307, 20.812], [9.93, 4.004, 14.57], [2.795, 9.277, 23.339], [10.773, 3.531, 18.789], [3.337, 1.028, 17.014], [8.096, 4.568, 18.847], [6.293, 2.593, 24.869], [6.295, 4.032, 23.341], [6.299, 9.278, 23.34], [2.789, 7.838, 24.869], [8.046, 10.69, 22.858], [1.041, 6.692, 24.445], [4.654, 3.486, 20.575], [1.515, 1.105, 19.338], [2.796, 4.03, 23.339], [4.543, 6.692, 24.446], [9.986, 6.345, 20.028], [9.794, 2.592, 24.868], [8.047, 5.437, 22.86], [1.98, 10.251, 17.661], [4.509, 9.701, 18.719], [11.044, 7.515, 15.734], [2.727, 3.516, 17.524], [6.85, 9.952, 14.326], [7.474, 7.106, 20.011], [2.177, 6.651, 20.362], [1.796, 0.269, 10.124], [2.108, 8.702, 13.941], [6.965, 0.49, 12.355], [0.453, 0.17, 16.453], [4.136, 1.923, 13.011], [8.361, 1.959, 17.684], [9.741, 4.027, 21.257], [6.222, 6.419, 17.702], [9.475, 4.68, 16.258], [3.552, 3.686, 15.065], [3.343, 6.405, 14.971], [9.754, 2.091, 15.064]]}, "run_times": ["melt and quench of 2 cells with the learned potential PET-MAD, 64 runs (161 atoms): 4,298 to 8,013 s each on 4 vCPUs (AMD EPYC).", "r²SCAN relaxation, 128 runs (161 atoms): 317 to 2,439 s each on 16 vCPUs (AMD EPYC, Intel Xeon).", "HSE06 single point, 4 runs (161 atoms): 705 to 939 s each on 16 vCPUs (AMD EPYC, Intel Xeon)."]}